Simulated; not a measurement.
{"formula": "Bi3Te2S", "space_group": "P-3m1", "property": "relaxed structure and formation energy", "method": {"name": "r²SCAN+rVV10", "program": "dft", "known_error": "On layered crystals in our tests, it missed measured formation enthalpies by 0.08 eV per atom and volumes by 1.9% on average. Its competing phases and elements may have used any of our builds. Put on one zero, their energies agreed within 0.13 meV per atom in nine of ten, but about one magnetic run in fifty ended in another state."}, "notes": ["The values with spin–orbit coupling rest on a further run, with no atom moved. All the others leave it out. In our tests on four compounds of Pb, formation energies lay 0.12 eV per atom below measured enthalpies on average without the coupling, and 0.03 below with it.", "The hull is built from a list of measured and predicted phases of these elements, in the same method. Most of those were relaxed by a learned potential and then loosely by DFT, which in a few left the potential's cell as it was.", "Without spin–orbit coupling, which lowers free atoms of Tl, Pb, Bi and Po, the cohesive energy is too high.", "A label such as Bi1 counts that element's sites, in the structure's order.", "The formation energy is relative to rhombohedral Bi, trigonal Te and orthorhombic S₈.", "Its two gaps alone don't show whether spin–orbit coupling has inverted the bands."], "caution": "Some of these results are doubtful; see the notes after them.", "values": {"formation_energy_eV_per_atom": -0.23, "energy_above_hull_meV_per_atom": 53, "cohesive_energy_eV_per_atom": 2.85, "band_gap_eV": 0.0, "states_at_fermi_level_per_eV_per_atom": 0.03, "unenhanced_sommerfeld_coefficient_mJ_per_K2_per_mol_of_atoms": 0.06, "density_g_per_cm3": 7.82, "volume_Å3_per_atom": 32.35, "magnetic_order": "none", "formation_energy_with_spin_orbit_eV_per_atom": -0.157, "band_gap_with_spin_orbit_eV": 0.06, "dimensions_of_bonding": 2, "is_polar": false, "nearest_neighbours_Å": {"Bi–S": 2.78, "Bi–Bi": 3.02, "Bi–Te": 3.06}, "neighbours": {"Bi1": "3 S at 2.78 Å and 3 Te at 3.25 Å [BiS₃Te₃ octahedron, angles 83 to 102°]", "Bi2": "6 Te (3 at 3.06 and 3 at 3.23 Å) [BiTe₆ octahedron, angles 84 to 93°]", "Bi3": "3 Bi at 3.02 Å and 3 Te at 3.71 Å", "Te1": "6 Bi (3 at 3.06 and 3 at 3.71 Å)", "Te2": "6 Bi (3 at 3.23 and 3 at 3.25 Å)", "S": "3 Bi at 2.78 Å"}, "lowest_mixture_of_other_formulas": [{"formula": "Bi4Te3", "space_group": "R-3m", "share_of_atoms": 0.583, "formation_energy_eV_per_atom": -0.202, "structure_is_from": "the Materials Project"}, {"formula": "Bi2S3", "space_group": "Pnma", "share_of_atoms": 0.208, "formation_energy_eV_per_atom": -0.454, "structure_is_from": "the Materials Project"}, {"formula": "Bi2Te2S", "space_group": "R-3m", "share_of_atoms": 0.208, "formation_energy_eV_per_atom": -0.339, "structure_is_from": "the Materials Project"}], "energy_above_that_mixture_meV_per_atom": 53}, "measured": ["Measured: density 8.03 g/cm³ (sulphotsumoite, from X-ray cell).", "Measured: density 8.13 g/cm³ (sulphotsumoite, calculated from cell, X-ray)."], "structure": {"cell": {"a": 4.317, "c": 24.045}, "sites": [["Bi", "2c", 0, 0, 0.1038], ["Bi", "2d", "1/3", "2/3", 0.2764], ["Bi", "2d", "1/3", "2/3", 0.5354], ["Te", "2c", 0, 0, 0.3502], ["Te", "2d", "1/3", "2/3", 0.8092], ["S", "2d", "1/3", "2/3", 0.0529]], "relaxed_in": "r²SCAN+rVV10", "before_relaxation": {"source": "a calculated one from the Materials Project", "space_group": "P-3m1", "cell": {"a": 4.379, "c": 24.588}, "sites": [["Bi", "2c", 0, 0, 0.1166], ["Bi", "2d", "1/3", "2/3", 0.2875], ["Bi", "2d", "1/3", "2/3", 0.5352], ["Te", "2c", 0, 0, 0.3607], ["Te", "2d", "1/3", "2/3", 0.7966], ["S", "2d", "1/3", "2/3", 0.0667]]}}, "notes_on_the_results": {"notes": ["DFT reaches this structure both by itself and after a learned potential has taken the relaxation's first steps. No distortion of lower symmetry was looked for, except any that an order of spins or orbitals brings, so the crystal may be unstable against one.", "The states at the Fermi level are averaged over about 0.1 eV. Its bands overlap so little that this average may be what gives it most of them, so they and the Sommerfeld coefficient are only rough.", "Through its 3 Te and 3 S, Bi1 shares edges with 9 Bi, and corners with 3 Bi (Bi–Te–Bi 180°). Through its 6 Te, Bi2 shares edges with 12 Bi, and corners with 6 Bi (Bi–Te–Bi 168 to 180°). Through its 3 Te, Bi3 shares edges with 3 Bi, and corners with 9 Bi (Bi–Te–Bi 71 to 168°).", "The strongest bonds, judged by their lengths, form layers, and the shortest contact between those is S–S at 3.56 Å.", "Another structure of this formula, one built by analogy with a form of Bi₃Te₂Se, in space group P-3m1 too but with its atoms arranged differently, lies 48 meV per atom below the crystal. That structure has a formation energy of −0.278 eV per atom and 32.3 Å³ per atom, and is listed with 12 atoms in its primitive cell. On its own mesh of k-points, that structure's gap is 0.1 eV in r²SCAN+rVV10 (a full calculation, which looks between those k-points, may find it up to 1 eV narrower, or closed).", "No moments survive from a start with parallel spins.", "Any gap is under 0.05 eV, as the valence and conduction bands touch or nearly do. They are at most 0.02 eV apart.", "Its bands, in r²SCAN+rVV10, touch or overlap only slightly, and that functional can close a real gap."]}, "run_times": {"relaxation_and_ground_state": ["r²SCAN+rVV10 single point, 2 runs (12 atoms, 27 k-points, spin-polarised): 6 to 21 s each on 16 vCPUs (Intel Xeon).", "r²SCAN+rVV10 single point, 2 runs (12 atoms, 36 k-points, light settings): 9 s (spin-polarised) and 9 s on 4 vCPUs.", "r²SCAN+rVV10 relaxation, 3 runs (12 atoms): from 20 s (27 k-points, 8 steps) to 40 s (144 k-points, 6 steps) on 4 vCPUs (Intel Xeon), summing to 97 s.", "r²SCAN+rVV10 single point with band energies, 4 runs (12 atoms, 98 k-points): from 12 s (bands at 15 k-points) to 56 s (bands at 232 k-points) on 4 vCPUs, summing to 2.2 min.", "r²SCAN+rVV10 single point with density of states (12 atoms, 98 k-points, 784-point k-mesh for the density of states): 1.8 min on 4 vCPUs (Intel Xeon Platinum 8175M).", "r²SCAN+rVV10+SOC single point with density of states (12 atoms, 98 k-points, 784-point k-mesh for the density of states): 12 s on one H100 GPU.", "r²SCAN+rVV10+SOC single point with band energies (12 atoms, 98 k-points, bands at 10 k-points): 39 s on 4 vCPUs (Intel Xeon 6975P-C).", "r²SCAN+rVV10+SOC single point with band energies (12 atoms, 98 k-points, with a search for the band edges over many further k-points): 32 s on 16 vCPUs (AMD EPYC).", "Together these used 42 vCPU-minutes and 12 s of an H100."]}}